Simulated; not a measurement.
{"formula": "RbRhUSe3", "space_group": "Cmcm", "property": "altermagnetism and spin splitting", "method": {"name": "r²SCAN+rVV10", "program": "dft", "known_error": "Its classing of a given order agreed with a second analysis for all 137 antiferromagnets in our tests, so it is as sure as the calculated order and structure."}, "notes": ["The values leave out spin–orbit coupling.", "The remaining notes are on the crystal's structure and ground state.", "A partly filled 5f shell has several states in r²SCAN, and a calculation can end in one that is up to 0.1 eV per atom above the lowest, with another gap and another ranking of the magnetic orders.", "The moments on uranium are the spins alone, without the orbital moment, which opposes the spin and is usually as large or larger. The real moments on uranium, and their order, may be quite different, or they may vanish.", "r²SCAN puts the filled 5f levels of uranium too high and the empty ones too low, which can close a gap.", "r²SCAN+rVV10 can give a metal moments that are too large, or that the real one lacks, and can choose the wrong order."], "caution": "The crystal's structure or ground state is in some doubt; see the notes after the results.", "values": {"is_altermagnet": false, "largest_spin_moment_within_a_sphere_μB": 1.61, "best_other_order_less_best_altermagnet_meV_per_magnetic_atom": -16}, "structure": {"cell": {"a": 3.823, "b": 15.72, "c": 10.404}, "sites": [["Rb", "4c", 0, 0.2544, 0.25], ["Rh", "4c", 0, 0.5293, 0.25], ["U", "4a", 0, 0, 0], ["Se", "4c", 0, 0.933, 0.25], ["Se", "8f", 0, 0.3727, 0.5569]], "relaxed_in": "r²SCAN+rVV10", "starting_structure": "a calculated one from the Alexandria database"}, "ground_state": {"method": "r²SCAN+rVV10", "program": "dft", "energy_above_hull_meV_per_atom": 39, "magnetic_order": "antiferromagnetic", "kind_of_order_is_decided_in_this_method": false}, "notes_on_the_results": {"notes": ["In the calculated order, spins are parallel out to 7.65 Å, and opposed in all of the U–U pairs at 8.09 Å and in none at 9.25 Å. The real crystal's pattern can be another.", "It isn't an altermagnet, since a translation takes one spin's atoms to the other's, which makes the two spins' bands the same at every k-point. Of the orders that were searched, the best altermagnet lies 16 meV per U higher. That compares the best order of each sort on the structure and k-points of the search's rougher runs, and so leaves out what each gains by relaxing.", "The remaining notes are on the crystal's structure and ground state.", "The magnetic order is undecided, since the lowest states are too close to rank with confidence."]}}